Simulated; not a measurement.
{"material": "amorphous SiO₂/largely crystalline HfO₂ with an oxide layer of 75% Zr and 25% Pm", "family": "dipole layers between amorphous silica and largely crystalline hafnia", "design": {"dopant": "Zr", "codopant": "Pm", "share": 25}, "added_cations_1e14_per_cm2": {"Pm": 1.81, "Zr": 5.44}, "method": "Learned potentials made this structure. NEP89 quenched the two films, and PET-MAD relaxed them, and then, with every mass set to 25 u, melted the middle of the stack at 5000 K, held it at 3200 K for 4.5 ps, cooled it to 1400 K in 9 ps and then to 100 K, and relaxed it. r²SCAN in our DFT code at 500 eV (PAW, Γ point, dipole correction) then relaxed it for up to 12 steps, towards 0.12 eV/Å. Atoms tagged 0 stayed where the potentials put them, and those tagged 2 moved as one body. The undoped stacks' and crystalline oxides' values were calculated beforehand in our DFT code, with the same PAW files. A threshold shift is the vacuum step of a blank, which is the same stack with a layer of HfO₂, less this stack's. The learned potential is poor for open 4f shells, so it melted La in place of Pm, and only the DFT relaxation tells the two apart. There Pm is trivalent, with its 4f electrons held in the core, so their levels are left out of the gap.", "check_against_measurements": "This method missed its check: for six elements, differences between mean shifts were 0.32 V off, where 0.25 was allowed and predicting no change gives 0.44. That supports a large change's direction, and not its size. The other quantities are unchecked. No measured shift was compared for Pm. No measured shift was compared for Zr.", "limits": "There is no silicon channel, gate metal or fixed charge, and the layer was put at the interface by hand. The potentials have no explicit long-range electrostatics. PET-MAD's energies favour large dipoles more than r²SCAN's do, so it probably exaggerates differences between layers. The slab's free faces can set its gap. The melt's height is fixed by an assumed volume for each oxide, which the added thickness mostly repeats.", "note": "This is one small glass. Its step scatters from glass to glass by 0.6 to 1.2 V, depending on the layer, so only the mean of many is a prediction. A state's shares are as our DFT code divides it among the atoms, and another division would give other shares.", "caution": "Some of these results are doubtful; see the notes after them.", "zero_of_the_shifts": "The blank only adds HfO₂ to HfO₂, which should shift nothing, yet its vacuum step lies 0.26 ± 0.05 V from that of the stack with no layer, for an unknown cause. So the zero of these shifts is unsure by about that much, and those from the blank were mostly more negative than the measured ones. This layer's mean shift is negative from the blank and positive from the stack with no layer, so the calculation doesn't show which way it moves a threshold.", "threshold_shift_of_all_cells_V": {"mean": -0.224, "standard_error": 0.069, "cells": 126, "mean_from_the_stack_with_no_layer": 0.037}, "r2SCAN": {"vacuum_step_hafnia_less_silica_eV": -1.554, "slab_gap_eV": 3.823, "highest_filled_state_shares": {"O": 0.94, "Si": 0.04, "Hf": 0.01, "Pm": 0.01, "Zr": 0.01}, "lowest_empty_state_shares": {"O": 0.39, "Si": 0.0, "Hf": 0.61, "Pm": 0.0, "Zr": 0.0}, "threshold_shift_V": -0.073, "largest_force_left_eV_per_angstrom": 0.08, "dopants": {"Pm": {"effective_coordination_number": 4.86, "oxygen_bond_angstrom": 2.347, "share_of_its_oxygens_on_Si": 0.5, "share_of_its_oxygens_on_Hf": 0.4}, "Zr": {"effective_coordination_number": 5.01, "oxygen_bond_angstrom": 2.061, "share_of_its_oxygens_on_Si": 0.2, "share_of_its_oxygens_on_Hf": 0.6}}, "Si_O_Si_bridges": 44, "oxygens_on_one_Si": 8, "O_O_bonds": 0}, "structure_from_the_learned_potentials": {"cell_angstrom": [10.5, 10.5, 29.0], "elements": "O O O Si O Si Si Si O O O O O O Si O Si Si O O O O O O Si O Si O O Si Si Si O Si O O O Si Si O O O O O O O O Si O O O Si O Si O O O O O O Si O Si O Si O Si O Si O Si O O O O O O O Hf O O O O O O Hf Hf Hf O Hf O Hf O O Hf O O O O O O O O O O Hf O O Hf O O O O Hf O Hf Hf O O O O Hf O Hf O O Hf O O O Hf Hf O O Hf Hf Hf Hf O Hf Hf O O Hf O O Pm O O O O O Zr Zr O Zr O O O O O Zr O Pm Zr O Zr", "tags": "10100011111111100111100011000101010111110011101110101110000000100111000011211211212212221111122212121121122211221111222221211221111121222221222111111111111111111111111", "positions_angstrom": [[4.911, 7.874, 11.216], [4.009, 0.845, 5.689], [8.304, 10.447, 14.234], [4.506, 9.771, 5.804], [3.148, 3.468, 6.156], [2.521, 4.906, 6.752], [3.61, 5.098, 9.699], [9.031, 2.956, 9.253], [6.655, 1.006, 16.198], [0.965, 6.647, 12.29], [0.746, 3.865, 12.397], [9.686, 5.586, 13.953], [2.725, 6.206, 10.532], [9.285, 8.37, 12.572], [6.636, 2.66, 11.314], [4.399, 2.02, 8.049], [7.486, 9.611, 5.995], [4.088, 2.061, 9.632], [4.269, 10.321, 12.017], [3.127, 0.775, 9.95], [6.932, 9.346, 11.915], [7.993, 0.663, 5.854], [10.472, 0.589, 6.238], [8.596, 8.468, 5.581], [5.444, 9.427, 11.282], [7.35, 6.994, 10.893], [9.773, 7.464, 6.137], [3.448, 8.718, 5.092], [9.188, 4.302, 8.266], [2.754, 0.059, 11.371], [3.411, 1.947, 6.751], [8.381, 1.376, 13.408], [0.634, 7.739, 5.247], [0.415, 2.325, 11.822], [2.069, 1.305, 7.409], [2.142, 8.998, 11.491], [1.821, 5.346, 14.288], [8.186, 8.371, 11.419], [1.71, 7.409, 11.064], [7.736, 3.203, 10.195], [2.666, 6.396, 6.044], [0.243, 10.16, 8.634], [8.881, 8.861, 9.985], [10.276, 2.573, 10.317], [1.701, 1.234, 11.915], [9.349, 5.873, 6.064], [5.693, 9.849, 9.719], [0.616, 5.325, 13.226], [0.735, 7.726, 9.855], [8.902, 1.745, 8.132], [5.47, 1.957, 10.415], [9.834, 4.478, 6.777], [5.138, 5.416, 10.184], [8.956, 6.03, 15.372], [7.413, 1.473, 12.127], [1.863, 9.152, 6.933], [10.144, 7.732, 7.713], [6.03, 9.548, 5.222], [9.42, 3.087, 5.972], [0.948, 4.583, 6.926], [9.185, 1.55, 6.532], [3.348, 5.159, 8.11], [5.837, 6.881, 10.292], [7.209, 9.273, 7.558], [2.166, 7.961, 5.818], [5.918, 3.627, 12.35], [10.191, 8.661, 9.056], [9.915, 1.528, 12.833], [1.078, 0.036, 7.294], [4.611, 9.432, 7.401], [5.838, 8.989, 8.356], [5.655, 7.423, 8.744], [0.923, 2.139, 18.024], [5.969, 4.32, 20.151], [1.75, 4.321, 23.855], [5.386, 8.932, 15.342], [8.38, 7.989, 19.541], [4.189, 0.812, 23.905], [1.914, 9.53, 19.776], [6.136, 6.194, 18.209], [1.785, 2.574, 21.898], [0.955, 4.308, 19.944], [1.749, 0.821, 23.852], [7.002, 7.815, 23.856], [3.153, 0.69, 19.945], [5.627, 4.315, 22.382], [0.379, 4.317, 22.38], [8.295, 6.064, 23.48], [8.5, 4.134, 19.86], [1.913, 2.378, 19.777], [8.829, 4.651, 16.274], [7.478, 5.986, 19.747], [1.006, 4.48, 16.83], [4.192, 4.314, 23.906], [5.626, 0.813, 22.383], [9.44, 0.817, 23.908], [3.787, 4.897, 16.558], [1.787, 9.565, 21.898], [9.904, 7.202, 16.057], [9.443, 4.316, 23.905], [0.599, 9.566, 18.218], [0.546, 7.832, 20.231], [9.758, 2.568, 22.09], [5.87, 9.559, 18.262], [10.483, 0.805, 15.999], [8.293, 9.564, 23.481], [9.763, 9.569, 22.092], [4.51, 2.564, 22.092], [7.191, 9.574, 19.785], [5.899, 0.845, 20.26], [7.037, 6.066, 21.896], [9.761, 6.066, 22.086], [3.695, 5.743, 19.12], [9.904, 0.684, 17.925], [5.944, 7.8, 20.302], [1.924, 1.64, 15.883], [8.292, 2.566, 23.482], [4.512, 9.563, 22.09], [7.038, 9.56, 21.899], [7.002, 4.318, 23.852], [1.751, 7.814, 23.849], [4.586, 0.848, 18.536], [1.788, 6.062, 21.893], [4.565, 7.697, 18.795], [1.296, 6.845, 17.991], [4.512, 6.063, 22.089], [0.376, 0.819, 22.382], [8.751, 2.522, 17.796], [3.117, 7.906, 20.199], [0.616, 0.793, 20.244], [4.899, 4.323, 18.185], [7.347, 2.511, 19.771], [9.443, 7.814, 23.902], [8.401, 0.68, 19.499], [0.379, 7.815, 22.377], [5.63, 7.813, 22.382], [3.043, 6.063, 23.478], [3.042, 2.565, 23.481], [4.192, 7.813, 23.906], [1.893, 6.235, 19.81], [3.043, 9.562, 23.48], [7.035, 2.564, 21.9], [6.999, 0.814, 23.852], [9.913, 7.851, 18.093], [3.603, 0.904, 16.755], [1.991, 8.001, 15.411], [3.852, 4.095, 13.236], [7.498, 6.751, 15.253], [2.681, 2.725, 14.536], [3.371, 3.512, 10.138], [8.086, 2.593, 14.412], [4.659, 6.005, 14.094], [5.53, 6.288, 15.72], [3.463, 9.274, 16.014], [8.681, 9.458, 17.231], [7.429, 2.914, 16.226], [6.07, 2.505, 18.193], [3.362, 9.372, 18.174], [9.226, 5.988, 18.522], [6.093, 4.338, 16.305], [3.609, 2.856, 18.795], [7.165, 9.748, 15.797], [2.186, 10.438, 14.838], [0.16, 9.215, 14.348], [10.026, 4.188, 18.031], [4.051, 7.338, 16.812], [2.174, 6.038, 16.206]]}, "structure_after_r2SCAN": {"cell_angstrom": [10.5, 10.5, 29.0], "elements": "O O O Si O Si Si Si O O O O O O Si O Si Si O O O O O O Si O Si O O Si Si Si O Si O O O Si Si O O O O O O O O Si O O O Si O Si O O O O O O Si O Si O Si O Si O Si O Si O O O O O O O Hf O O O O O O Hf Hf Hf O Hf O Hf O O Hf O O O O O O O O O O Hf O O Hf O O O O Hf O Hf Hf O O O O Hf O Hf O O Hf O O O Hf Hf O O Hf Hf Hf Hf O Hf Hf O O Hf O O Pm O O O O O Zr Zr O Zr O O O O O Zr O Pm Zr O Zr", "tags": "10100011111111100111100011000101010111110011101110101110000000100111000011211211212212221111122212121121122211221111222221211221111121222221222111111111111111111111111", "positions_angstrom": [[5.009, 7.811, 11.204], [4.009, 0.845, 5.689], [8.558, 10.324, 14.056], [4.506, 9.771, 5.804], [3.148, 3.468, 6.156], [2.521, 4.906, 6.752], [3.71, 5.056, 9.662], [9.107, 2.944, 9.223], [6.763, 0.988, 15.698], [0.906, 6.556, 11.961], [0.806, 3.742, 12.179], [9.837, 5.465, 13.69], [2.883, 6.165, 10.524], [9.393, 8.204, 12.54], [6.765, 2.584, 11.3], [4.399, 2.02, 8.049], [7.486, 9.611, 5.995], [4.179, 2.005, 9.632], [4.409, 10.256, 12.024], [3.305, 0.659, 9.913], [7.056, 9.221, 11.9], [7.993, 0.663, 5.854], [10.472, 0.589, 6.238], [8.596, 8.468, 5.581], [5.568, 9.349, 11.289], [7.436, 6.896, 10.83], [9.773, 7.464, 6.137], [3.448, 8.718, 5.092], [9.188, 4.302, 8.266], [2.904, -0.012, 11.358], [3.411, 1.947, 6.751], [8.595, 1.203, 13.178], [0.634, 7.739, 5.247], [0.557, 2.215, 11.598], [2.069, 1.305, 7.409], [2.258, 8.94, 11.484], [2.043, 5.312, 13.814], [8.292, 8.237, 11.402], [1.839, 7.385, 10.946], [7.892, 3.173, 10.256], [2.666, 6.396, 6.044], [0.243, 10.16, 8.634], [9.019, 8.753, 10.006], [10.446, 2.523, 10.106], [1.88, 1.221, 11.765], [9.349, 5.873, 6.064], [5.776, 9.82, 9.736], [0.723, 5.231, 12.908], [1.019, 7.788, 9.655], [8.902, 1.745, 8.132], [5.584, 1.966, 10.362], [9.834, 4.478, 6.777], [5.248, 5.341, 10.122], [9.108, 6.047, 15.031], [7.467, 1.308, 12.035], [1.863, 9.152, 6.933], [10.144, 7.732, 7.713], [6.03, 9.548, 5.222], [9.42, 3.087, 5.972], [0.948, 4.583, 6.926], [9.185, 1.55, 6.532], [3.348, 5.159, 8.11], [5.915, 6.826, 10.258], [7.209, 9.273, 7.558], [2.166, 7.961, 5.818], [6.091, 3.544, 12.362], [10.294, 8.639, 9.039], [10.064, 1.258, 12.463], [1.078, 0.036, 7.294], [4.611, 9.432, 7.401], [5.838, 8.989, 8.356], [5.655, 7.423, 8.744], [1.212, 2.163, 17.48], [6.261, 4.274, 19.61], [2.069, 4.274, 23.279], [5.584, 8.933, 14.819], [8.7, 7.888, 19.187], [4.508, 0.765, 23.329], [2.283, 9.475, 19.209], [6.439, 6.151, 17.67], [2.104, 2.528, 21.322], [1.265, 4.254, 19.42], [2.068, 0.774, 23.275], [7.32, 7.769, 23.28], [3.46, 0.664, 19.378], [5.945, 4.268, 21.806], [0.697, 4.271, 21.803], [8.613, 6.017, 22.903], [8.79, 4.084, 19.344], [2.24, 2.351, 19.209], [8.954, 4.692, 15.973], [7.791, 5.94, 19.216], [1.182, 4.532, 16.3], [4.51, 4.267, 23.33], [5.945, 0.766, 21.806], [9.758, 0.77, 23.331], [4.03, 4.869, 16.067], [2.106, 9.519, 21.321], [10.03, 7.266, 15.678], [9.761, 4.269, 23.329], [0.949, 9.509, 17.681], [0.867, 7.798, 19.681], [10.076, 2.522, 21.513], [6.224, 9.501, 17.603], [10.715, 0.658, 15.613], [8.612, 9.517, 22.905], [10.082, 9.522, 21.516], [4.828, 2.517, 21.516], [7.556, 9.529, 19.152], [6.189, 0.753, 19.66], [7.355, 6.02, 21.32], [10.08, 6.02, 21.51], [4.0, 5.685, 18.594], [10.227, 0.648, 17.59], [6.24, 7.814, 19.72], [2.123, 1.556, 15.389], [8.61, 2.519, 22.906], [4.83, 9.516, 21.513], [7.356, 9.514, 21.322], [7.32, 4.271, 23.276], [2.07, 7.768, 23.273], [4.889, 0.828, 17.953], [2.106, 6.016, 21.317], [4.866, 7.623, 18.245], [1.608, 6.838, 17.476], [4.83, 6.017, 21.513], [0.694, 0.773, 21.806], [9.021, 2.428, 17.326], [3.427, 7.834, 19.656], [0.92, 0.756, 19.63], [5.196, 4.287, 17.639], [7.65, 2.465, 19.241], [9.762, 7.767, 23.326], [8.74, 0.69, 19.161], [0.697, 7.768, 21.801], [5.948, 7.766, 21.806], [3.361, 6.016, 22.902], [3.36, 2.518, 22.904], [4.51, 7.766, 23.33], [2.2, 6.173, 19.251], [3.361, 9.516, 22.904], [7.354, 2.517, 21.323], [7.317, 0.768, 23.276], [10.213, 7.828, 17.724], [3.796, 0.824, 16.231], [2.173, 7.958, 14.947], [3.962, 4.072, 12.82], [7.668, 6.76, 14.827], [2.85, 2.706, 14.107], [3.467, 3.477, 10.168], [8.521, 2.521, 14.09], [4.776, 5.989, 13.591], [5.722, 6.218, 15.172], [3.674, 9.233, 15.462], [8.86, 9.489, 17.108], [7.65, 2.86, 15.79], [6.369, 2.482, 17.664], [3.728, 9.332, 17.665], [9.606, 5.956, 18.125], [6.307, 4.275, 15.756], [3.918, 2.8, 18.222], [7.277, 9.68, 15.549], [2.373, 10.384, 14.294], [0.31, 9.184, 14.097], [10.282, 4.128, 17.542], [4.293, 7.304, 16.272], [2.431, 6.02, 15.699]]}, "notes_on_the_results": {"known_limit": "Where our DFT code holds a lanthanide's 4f shell in the core, it uses pslibrary's PAW files with an added f projector. That projector was set by agreement with VASP, so a repeat in VASP isn't wholly independent. "}, "run_times": ["melt and quench of 2 cells with the learned potential PET-MAD, 64 runs (167 atoms): 2,367 to 5,759 s each on 4 vCPUs (AMD EPYC, Intel Xeon).", "r²SCAN relaxation in our DFT code, 127 runs (167 atoms): 127 to 958 s each on 16 vCPUs (AMD EPYC, Intel Xeon).", "HSE06 single point in our DFT code, 4 runs (167 atoms): 510 to 1,216 s each on 16 vCPUs (AMD EPYC, Intel Xeon)."]}